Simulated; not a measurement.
{"formula": "Y5AuZn4", "space_group": "P4/mmm", "property": "electric field gradients and quadrupole couplings", "method": {"name": "r²SCAN", "program": "dft", "known_error": "These runs use's own PAW data, which differ from the ground state's."}, "notes": ["The gradients are for atoms at rest. Vzz is the tensor's principal value of largest size. A coupling is the size of eQVzz/h, for the isotope's tabulated quadrupole moment Q (Stone, IAEA, INDC(NDS)-0833, 2021). A site's number counts its element's sites in the structure's order.", "Spin–orbit coupling is left out, which can move the gradients at and beside Au. In our tests it moved some heavy elements' by next to nothing, and Bi's in Bi₂Se₃ by over half."], "structure": {"cell": {"a": 3.572, "c": 17.803}, "sites": [["Y", "1a", 0, 0, 0], ["Y", "2g", 0, 0, 0.2001], ["Y", "2g", 0, 0, 0.3998], ["Au", "1d", 0.5, 0.5, 0.5], ["Zn", "2h", 0.5, 0.5, 0.1007], ["Zn", "2h", 0.5, 0.5, 0.2973]], "relaxed_in": "r²SCAN", "starting_structure": "a calculated one from the Alexandria database"}, "values": {"sites": {"Y1": {"Vzz_1e21_V_per_m2": -0.33, "asymmetry": 0.0}, "Y2": {"Vzz_1e21_V_per_m2": 0.59, "asymmetry": 0.0}, "Y3": {"Vzz_1e21_V_per_m2": -0.24, "asymmetry": 0.0}, "Au": {"Vzz_1e21_V_per_m2": -8.8, "asymmetry": 0.0, "Vzz_axis": "along c", "isotope": "197Au", "quadrupole_coupling_size_MHz": 116, "highest_NQR_line_MHz": 58.2}, "Zn1": {"Vzz_1e21_V_per_m2": 0.07, "asymmetry": 0.0, "isotope": "67Zn", "quadrupole_coupling_size_MHz": 0.202, "highest_NQR_line_MHz": 0.061}, "Zn2": {"Vzz_1e21_V_per_m2": 0.89, "asymmetry": 0.0, "isotope": "67Zn", "quadrupole_coupling_size_MHz": 2.61, "highest_NQR_line_MHz": 0.783}}}, "ground_state": {"method": "r²SCAN", "program": "dft", "energy_above_hull_meV_per_atom": 6, "magnetic_order": "none"}, "notes_on_the_results": {"notes": ["By Löwdin's projections in the DFT code, Au's d orbitals hold 9.59 electrons, and dxy + dx²−y² − (dxz + dyz)/2 − dz² is +0.01, with z along the axis of Vzz. These counts move charge from anions to cations, so they compare only between sites with like neighbours, and to about 0.03 electron. A positive imbalance makes Vzz more positive, but uneven p orbitals, which aren't counted, often outweigh it.", "The gradient at Au is less sure than the known error says. Those of linear gold(I) were 11 to 38% too small, and those of square-planar gold(III) up to 1.9 mm/s off, most of all where the measured one is near zero.", "At Y1, Y2, Y3, Zn1 and Zn2, a coarser mesh of k-points may change the gradient by up to a quarter, or by 0.04 × 10²¹ V/m² where it is small."]}, "run_times": {"this_property": ["r²SCAN single point with electric field gradients (10 atoms, 1,734 k-points): 98 s on 4 vCPUs (Intel Xeon).", "r²SCAN single point with electric field gradients on a coarser k-mesh as a check (10 atoms, 900 k-points): 72 s on 4 vCPUs (Intel Xeon).", "r²SCAN single point (10 atoms, 392 k-points): 28 s on 4 vCPUs (AMD EPYC).", "Together these used 13 vCPU-minutes."]}}